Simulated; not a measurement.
{"formula": "Sr2Pt4AlSi3", "space_group": "P-4m2", "property": "orbital make-up of the electronic states", "method": {"name": "r²SCAN, with Löwdin's projections of the states", "program": "our DFT code", "known_error": "In our tests on 61 crystals, our DFT code and VASP agreed within 0.05 eV on a centre and 1 point on a share nine times in ten, but another choice of orbitals often changes a share by 10 to 60% of itself, and typically moves a centre by 0.1 eV, or by 0.3 for an early metal's d and 0.7 for a metal's p."}, "notes": ["Our DFT code projects the states on free atoms' orbitals, made orthogonal by Löwdin's method, and our own script averages over energy, so counts and shares are approximate.", "A shell's centre is the mean energy of the middle 80% of its filled states, over all its element's atoms, and its marks are the means around their 10% and 90% points. Its count includes its share of the bonds, so a formally empty shell has one too.", "Energies are from the Fermi level, and states are counted down to −12 eV, or −17 for Al 3p and Si 3p. A shell may have gaps between its marks, so its centre is a mean and needn't be a level. Weight in a distant band can pull a mark far out, and the centre too.", "Densities of states are of both spins, and are converged to about 5%, except beside narrow peaks and in dips. Those at the Fermi level are averaged over about 0.1 eV, so beside a steep edge they take in its tail.", "The rest of the states lies in shells that aren't named, such as most elements' outer s, or in no orbital, as between the atoms. Most metals' empty p shells aren't projected on, so their neighbours' counts and shares take in part of that weight.", "The empty d shell of Sr is projected on for the shares, and not for the counts.", "The d shell of Sr is wide enough to take in part of the neighbours' states, so its weight at the Fermi level can be too high.", "These states are calculated without spin–orbit coupling, which would split Pt 5d."], "values": {"filled_shells": {"Pt 5d": {"electrons_per_atom": 9.1, "centre_eV": -4.03, "lower_mark_eV": -5.8, "upper_mark_eV": -2.1}, "Al 3p": {"electrons_per_atom": 2.2, "centre_eV": -3.62, "lower_mark_eV": -8.3, "upper_mark_eV": -0.3}, "Si 3p": {"electrons_per_atom": 3.0, "centre_eV": -3.79, "lower_mark_eV": -6.5, "upper_mark_eV": -0.5}}, "states_at_the_fermi_level_per_eV_per_atom": 0.51, "mean_states_per_eV_per_atom_in_ranges_from_the_fermi_level": {"−1.5 to 0 eV": 0.44, "−0.3 to 0 eV": 0.58, "0 to 0.3 eV": 0.43, "0 to 1.5 eV": 0.37}, "shares_at_the_fermi_level_percent": {"Si 3p": 29, "Pt 5d": 27, "Sr 4d": 20, "Al 3p": 10, "the rest": 14}, "states_at_the_fermi_level_per_eV_per_atom_of_its_element": {"Sr 4d": 0.52, "Pt 5d": 0.34, "Al 3p": 0.49, "Si 3p": 0.5}}, "structure": {"cell": {"a": 4.293, "c": 10.08}, "sites": [["Sr", "2g", 0, 0.5, 0.25], ["Pt", "1a", 0, 0, 0], ["Pt", "1b", 0.5, 0.5, 0], ["Pt", "2g", 0, 0.5, 0.6307], ["Al", "1c", 0.5, 0.5, 0.5], ["Si", "1d", 0, 0, 0.5], ["Si", "2g", 0, 0.5, 0.8753]], "relaxed_in": "r²SCAN", "starting_structure": "a calculated one from the Alexandria database"}, "ground_state": {"method": "r²SCAN", "program": "our DFT code", "energy_above_hull_meV_per_atom": 47, "magnetic_order": "none"}, "notes_on_the_results": {"notes": ["Within 1.5 eV of the Fermi level the density of states, per eV and atom and averaged over about 0.1 eV, is highest (0.68) at −0.35 eV. It stays above half of that from −0.83 to +1.03 eV. Within 1.5 eV of the Fermi level it is lowest (0.27) at the upper end of that range."]}, "run_times": {"this_property": ["Our DFT code, r²SCAN single point with density of states, 2 runs (10 atoms, 256 k-points, 1,575-point k-mesh for the density of states): 24 to 26 s each on 16 vCPUs (AMD EPYC).", "Of these, the runs added for the analysis of the shells (methods run: r²SCAN) used 6.9 vCPU-minutes.", "Of these, the runs added for the analysis of the Fermi level (methods run: r²SCAN) used 6.4 vCPU-minutes.", "A calculation may also rest on runs that weren't added for it."]}}